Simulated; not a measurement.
{"formula": "InF3", "space_group": "R-3c", "property": "point defect", "of": {"defect": "F vacancy"}, "method": {"name": "DD-RSH-CAM supercell at one k-point, with the atoms held where r²SCAN left them after a search in PBEsol, and corrected for its size", "program": "VASP 6.6.1, with our DFT code for the band gap and the permittivities, and pydefect 0.10.1 for the correction", "known_error": "Seven anion vacancies' levels were 0.2 eV from measured ones on average."}, "notes": ["Charges from +1 to −1 were calculated, in a supercell of 64 atoms whose images lie 10.6 Å apart. There, at one mean-value k-point, away from Γ, VASP relaxed seven defect structures with PBEsol, and then, with r²SCAN, the best at each charge that the defect held. A relaxation stops, often at its first step in the second functional, once it is predicted to gain under 4 meV more in the first or 8 meV in the second, and that gain is counted. One that runs out of steps may have up to 50 meV left. The size correction (after Kumagai and Oba) uses a static permittivity of 5.8 to 6.5 by axis.", "In our tests on seven alkali halides, DD-RSH-CAM's gap was within 0.45 eV of the measured one in five, and 0.8 and 1.3 eV too wide in the two fluorides. So this gap may be too wide, and levels may lie nearer one edge or both than is given.", "The remaining notes are on the crystal's structure and ground state.", "The gap of a halide in r²SCAN is typically 25 to 35% too narrow, by our tests."], "structure": {"cell": {"a": 5.294, "c": 14.604}, "sites": [["In", "6b", 0, 0, 0], ["F", "18e", 0.3667, 0, 0.25]], "relaxed_in": "r²SCAN", "starting_structure": "a measured one from the Crystallography Open Database"}, "values": {"host_band_gap_eV": 10.41, "stable_charges": [1, -1], "transition_levels": [{"charges": "+1/-1", "above_valence_band_eV": 8.26, "below_conduction_band_eV": 2.14}]}, "ground_state": {"method": "r²SCAN", "program": "our DFT code", "energy_above_hull_meV_per_atom": 0, "magnetic_order": "none"}, "notes_on_the_results": {"notes": ["VASP then ran DD-RSH-CAM on three of the defect's structures and on the perfect cell, with the atoms held. Those are the states that were stable in r²SCAN or might become so, and the hybrid hasn't tested any other charge. The valence-band top is the perfect cell's highest level, moved by r²SCAN's step from its k-point to the true top, and the gap of 10.4 eV is DD-RSH-CAM's by our DFT code. DD-RSH-CAM's share of exact exchange falls from 100% at short range to 45% at long range, which is the inverse of the crystal's electronic permittivity, and is half way between at 0.3 Å.", "As the Fermi level rises through the gap, the defect's charge goes from +1 to −1. (+1/−1) lies 8.26 eV above the valence-band top and 2.14 eV below the conduction-band bottom. It takes more than one electron at once (negative U), and there the charge 0 lies 0.28 eV higher.", "Counting from the valence-band top, the study from r²SCAN's energies, in HSE06's gap of 6.5 eV, has (+1/−1) at 5.34 eV. That puts (+1/−1) 1.12 eV below HSE06's conduction-band bottom.", "At a charge of +1, its 2 nearest In (at first 2.08 Å away) move about 0.3 Å outwards. At a charge of −1, its 2 nearest In (at first 2.08 Å away) move about 0.5 Å inwards."]}, "run_times": {"this_property": ["Our DFT code, r²SCAN DFPT permittivity and Born charges with their ground state (8 atoms, 108 k-points, further k-points of its own for the field's response): 12 s on 4 vCPUs (AMD EPYC).", "Our DFT code, RPA@r²SCAN dielectric matrix at one q-point with its ground state (8 atoms, 4 k-points, 1,061 empty bands, 150 eV screening cutoff): 10 s on 16 vCPUs (AMD EPYC).", "Our DFT code, DD-RSH-CAM single point (8 atoms, 50 k-points): 16 s on 16 vCPUs (AMD EPYC).", "Our DFT code, DD-RSH-CAM's screened stand-in single point with band energies (8 atoms, 50 k-points, bands at 2 k-points): 17 s on 16 vCPUs (AMD EPYC).", "Our DFT code, r²SCAN single point (8 atoms, 108 k-points): 9 s on 4 vCPUs (Intel Xeon Platinum 8375C).", "Our DFT code, HSE06 single point with band energies (8 atoms, 50 k-points, bands at 2 k-points): 12 s on 16 vCPUs (AMD EPYC).", "Our DFT code, r²SCAN single point with band energies (8 atoms, 196 k-points, bands at 4 k-points): 7 s on 4 vCPUs (AMD EPYC).", "Our DFT code, r²SCAN DFPT Γ-point phonons, permittivity and Born charges with their ground state (8 atoms, 108 k-points, further k-points of its own for the field's response): 16 s on 16 vCPUs (AMD EPYC).", "pydefect, finite-size charge corrections, 8 runs: 2 to 3 s each on 4 vCPUs (AMD EPYC), summing to 17 s.", "Its runs, timed or not, include those on the perfect crystal, and the semilocal search for the defect's structures."]}}